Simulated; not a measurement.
{"formula": "HfOSCl6", "space_group": "P2_1/c", "property": "relaxed structure and formation energy", "method": {"name": "r²SCAN+rVV10", "program": "dft", "known_error": "On crystals of molecules or chains in our tests, it missed measured formation enthalpies by 0.07 eV per atom and volumes by 3% on average. Its competing phases and elements may have used any of our builds. Put on one zero, their energies agreed within 0.13 meV per atom in nine of ten, but about one magnetic run in fifty ended in another state."}, "notes": ["A learned potential took the relaxation's first steps, and DFT finished it. No distortion of lower symmetry was looked for, except any that an order of spins or orbitals brings, so the crystal may be unstable against one.", "The values with spin–orbit coupling rest on a further run, with no atom moved. All the others leave it out.", "The hull is built from a list of measured and predicted phases of these elements, in the same method. Most of those were relaxed by a learned potential and then loosely by DFT, which in a few left the potential's cell as it was.", "In our tests the cohesive energies of 22 transition metals missed by 0.4 eV per atom on average, and a compound carries its elements' errors in proportion.", "The cohesive energy is relative to free atoms, and not to free molecules.", "A label such as Cl1 counts that element's sites, in the structure's order.", "The formation energy is relative to hcp Hf, O₂ molecules, orthorhombic S₈ and Cl₂ molecules.", "Our list of phases has no other structure of this formula, so none was compared.", "In a crystal of molecules, the gap in r²SCAN+rVV10 was typically 35 to 45% narrower than by G₀W₀ in our tests."], "values": {"formation_energy_eV_per_atom": -1.534, "energy_above_hull_meV_per_atom": 0, "cohesive_energy_eV_per_atom": 3.81, "band_gap_eV": 3.63, "gap_is_direct": true, "least_direct_gap_eV": 3.63, "density_g_per_cm3": 3.22, "volume_Å3_per_atom": 25.17, "magnetic_order": "none", "formation_energy_with_spin_orbit_eV_per_atom": -1.533, "band_gap_with_spin_orbit_eV": 3.63, "least_direct_gap_with_spin_orbit_eV": 3.63, "dimensions_of_bonding": 0, "is_polar": false, "nearest_neighbours_Å": {"O–S": 1.48, "S–Cl": 2.05, "Hf–O": 2.23, "Hf–Cl": 2.34}, "neighbours": {"Hf": "1 O at 2.23 Å and 5 Cl at 2.34 to 2.57 Å [HfOCl₅ octahedron, angles 80 to 98°]", "O": "1 S at 1.48 Å and 1 Hf at 2.23 Å (S–O–Hf 158°)", "S": "1 O at 1.48 Å and 2 Cl at 2.05 and 2.06 Å", "Cl1, Cl4 and Cl5": "1 Hf at 2.34 to 2.36 Å", "Cl2": "2 Hf at 2.56 and 2.57 Å (100° apart)", "Cl3 and Cl6": "1 S at 2.05 to 2.06 Å"}, "shortest_distances_of_other_pairs_Å": {"Hf–Hf": 3.93}, "lowest_mixture_of_other_formulas": [{"formula": "HfCl4", "space_group": "P2/c", "share_of_atoms": 0.556, "formation_energy_eV_per_atom": -2.168, "structure_is_from": "the Materials Project"}, {"formula": "SOCl2", "space_group": "P2_1/c", "share_of_atoms": 0.444, "formation_energy_eV_per_atom": -0.704, "structure_is_from": "the Materials Project"}], "energy_above_that_mixture_meV_per_atom": -17}, "structure": {"cell": {"a": 6.552, "b": 21.55, "c": 7.091, "beta": 115.14}, "sites": [["Hf", "4e", -0.0024, 0.0756, 0.1547], ["O", "4e", 0.2398, 0.6022, 0.6685], ["S", "4e", 0.398, 0.6417, 0.8373], ["Cl", "4e", 0.1862, 0.1705, 0.177], ["Cl", "4e", 0.2132, 0.0274, 0.9607], ["Cl", "4e", 0.2261, 0.7228, 0.8216], ["Cl", "4e", 0.2516, 0.0329, 0.4713], ["Cl", "4e", 0.2692, 0.6119, 0.2327], ["Cl", "4e", 0.3719, 0.1739, 0.7641]], "relaxed_in": "r²SCAN+rVV10", "before_relaxation": {"source": "a measured one from the Crystallography Open Database", "space_group": "P2_1/c", "cell": {"a": 6.688, "b": 21.581, "c": 7.281, "beta": 114.65}, "sites": [["Hf", "4e", 0.0012, 0.0756, 0.1537], ["O", "4e", 0.2299, 0.6033, 0.6608], ["S", "4e", 0.3764, 0.6405, 0.8284], ["Cl", "4e", 0.191, 0.1693, 0.1772], ["Cl", "4e", 0.2087, 0.0266, 0.9617], ["Cl", "4e", 0.2125, 0.7197, 0.8193], ["Cl", "4e", 0.2446, 0.0323, 0.4589], ["Cl", "4e", 0.2616, 0.6119, 0.2396], ["Cl", "4e", 0.3982, 0.1747, 0.7615]]}}, "measured": ["Measured at an unlisted temperature: a = 6.688 Å, b = 21.581 Å, c = 7.281 Å and β = 114.65° (Calderazzo et al., Journal of the Chemical Society, Dalton Transactions, 1999; COD 7027575). The relaxed volume is 5.1% smaller. In the measured cell, the relaxed fractional coordinates put every atom within 0.19 Å of its measured place."], "notes_on_the_results": {"notes": ["Its volume ends 5% smaller than in the measured structure from which it began. The calculation leaves out thermal and zero-point expansion.", "Through its 1 O and 5 Cl, Hf shares an edge with 1 Hf, and a corner with 1 S. Through its 1 O and 2 Cl, S shares a corner with 1 Hf.", "The strongest bonds, judged by their lengths, form separate Hf₂O₂S₂Cl₁₂ groups, and the shortest contact between those is S–Cl at 3.16 Å.", "The relaxed crystal is itself among the listed phases, one from the Materials Project, and the Materials Project or the COD lists a sample in its space group.", "No moments survive from a start with parallel spins.", "The band gap is direct, at a point near k = (0.06, 0, 0.02). Here k is in the reciprocal axes of the conventional cell."]}, "run_times": {"relaxation_and_ground_state": ["The learned potential PET-MAD, first guess at the structure, which DFT may not use (36 atoms): 16 s on 4 vCPUs (AMD EPYC).", "r²SCAN+rVV10 single point (36 atoms, 12 k-points, spin-polarised): 24 s on 16 vCPUs (Intel Xeon).", "r²SCAN+rVV10 single point (36 atoms, 9 k-points): 30 s on 4 vCPUs (Intel Xeon).", "r²SCAN+rVV10 relaxation, 2 runs (36 atoms): 24 s (60 k-points, 2 steps) and 48 s (12 k-points, 9 steps) on 16 vCPUs (Intel Xeon).", "r²SCAN+rVV10 single point with band energies, 3 runs (36 atoms, 12 k-points): from 13 s (bands at 11 k-points) to 39 s (bands at 67 k-points) on 16 vCPUs (Intel Xeon), summing to 80 s.", "r²SCAN+rVV10+SOC single point with band energies (36 atoms, 9 k-points, bands at 14 k-points): 24 s on 16 vCPUs (AMD EPYC).", "Together these used 56 vCPU-minutes."]}}